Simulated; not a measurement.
{"formula": "AgBi2S4", "space_group": "Fd-3m", "property": "relaxed structure and formation energy", "method": {"name": "r²SCAN+rVV10", "program": "dft"}, "notes": ["A learned potential took the relaxation's first steps, and DFT finished it. No distortion of lower symmetry was looked for, except any that an order of spins or orbitals brings, so the crystal may be unstable against one.", "The hull is built from a list of measured and predicted phases of these elements, in the same method. Most of those were relaxed by a learned potential and then loosely by DFT, which in a few left the potential's cell as it was.", "In our tests the cohesive energies of 22 transition metals missed by 0.4 eV per atom on average, and a compound carries its elements' errors in proportion.", "Without spin–orbit coupling, which lowers free atoms of Tl, Pb, Bi and Po, the cohesive energy is too high.", "The states at the Fermi level are averaged over about 0.1 eV.", "The formation energy is relative to fcc Ag, rhombohedral Bi and orthorhombic S₈.", "Our list of phases has no other structure of this formula, so none was compared."], "values": {"formation_energy_eV_per_atom": -0.256, "energy_above_hull_meV_per_atom": 101, "cohesive_energy_eV_per_atom": 3.19, "band_gap_eV": 0.0, "states_at_fermi_level_per_eV_per_atom": 0.49, "unenhanced_sommerfeld_coefficient_mJ_per_K2_per_mol_of_atoms": 1.15, "density_g_per_cm3": 6.09, "volume_Å3_per_atom": 25.46, "magnetic_order": "none", "formation_energy_with_spin_orbit_eV_per_atom": -0.162, "band_gap_with_spin_orbit_eV": 0.0, "states_at_fermi_level_with_spin_orbit_per_eV_per_atom": 0.48, "dimensions_of_bonding": 3, "is_polar": false, "nearest_neighbours_Å": {"Ag–S": 2.48, "Bi–S": 2.79}, "neighbours": {"Ag": "4 S at 2.48 Å [AgS₄ tetrahedron]", "Bi": "6 S at 2.79 Å [BiS₆ octahedron]", "S": "1 Ag at 2.48 Å and 3 Bi at 2.79 Å"}, "shortest_distances_of_other_pairs_Å": {"Bi–Bi": 3.98}, "lowest_mixture_of_other_formulas": [{"formula": "AgBi3S5", "space_group": "C2/m", "share_of_atoms": 0.857, "formation_energy_eV_per_atom": -0.4, "structure_is_from": "the Materials Project"}, {"formula": "AgS2", "space_group": "Pa-3", "share_of_atoms": 0.143, "formation_energy_eV_per_atom": -0.093, "structure_is_by_analogy": true}], "energy_above_that_mixture_meV_per_atom": 101}, "structure": {"origin_choice": 2, "cell": {"a": 11.255}, "sites": [["Ag", "8a", 0.125, 0.125, 0.125], ["Bi", "16d", 0.5, 0.5, 0.5], ["S", "32e", 0.252, 0.252, 0.252]], "relaxed_in": "r²SCAN+rVV10", "before_relaxation": {"source": "a calculated one from the Alexandria database", "space_group": "Fd-3m", "origin_choice": 2, "cell": {"a": 11.397}, "sites": [["Ag", "8a", 0.125, 0.125, 0.125], ["Bi", "16d", 0.5, 0.5, 0.5], ["S", "32e", 0.2528, 0.2528, 0.2528]]}}, "notes_on_the_results": {"notes": ["The values with spin–orbit coupling rest on a further run, with no atom moved. All the others leave it out. In our tests on four compounds of Pb, formation energies lay 0.12 eV per atom below measured enthalpies on average without the coupling, and 0.03 below with it. The coupling's change in the states at the Fermi level is only rough, above all near a band's edge, since its tetrahedra aren't corrected for the bands' curvature. The states vary steeply with energy near the Fermi level, so their average can be far from the density at that level itself.", "Through its 4 S, Ag shares corners with 12 Bi. Through its 6 S, Bi shares edges with 6 Bi, and corners with 6 Ag.", "No lower state came from starting with parallel spins."], "on_the_method": {"known_error": "On compounds with a large volume per atom in our tests, it missed measured formation enthalpies by 0.06 eV per atom and volumes by 1.7% on average. Its competing phases and elements may have used any of our builds. Put on one zero, their energies agreed within 0.13 meV per atom in nine of ten, but about one magnetic run in fifty ended in another state."}}, "run_times": {"relaxation_and_ground_state": ["The learned potential PET-MAD, first guess at the structure, which DFT may not use (14 atoms): 18 s on 4 vCPUs (AMD EPYC).", "r²SCAN+rVV10 single point, 5 runs (14 atoms): from 8 s (5×5×5 k-mesh, light settings) to 18 s (3×3×3 k-mesh, spin-polarised) on 4 vCPUs (AMD EPYC), summing to 61 s.", "r²SCAN+rVV10 relaxation (14 atoms, 5×5×5 k-mesh, 5 steps): 7 s on 16 vCPUs (AMD EPYC).", "r²SCAN+rVV10 single point with band energies (14 atoms, 5×5×5 k-mesh, bands at 47 k-points): 7 s on 16 vCPUs (AMD EPYC).", "r²SCAN+rVV10 single point with density of states (14 atoms, 4×4×4 k-mesh, 8×8×8 k-mesh for the density of states): 8 s on 16 vCPUs (Intel Xeon).", "r²SCAN+rVV10+SOC single point with density of states (14 atoms, 4×4×4 k-mesh, 8×8×8 k-mesh for the density of states): 22 s on 16 vCPUs (Intel Xeon).", "Together these used 17 vCPU-minutes."]}}